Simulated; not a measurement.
{"formula": "Sc4NiAu2Zn", "space_group": "R-3m", "property": "orbital make-up of the electronic states", "method": {"name": "r²SCAN, with Löwdin's projections of the states", "program": "our DFT code", "known_error": "In our tests on 61 crystals, our DFT code and VASP agreed within 0.05 eV on a centre and 1 point on a share nine times in ten, but another choice of orbitals often changes a share by 10 to 60% of itself, and typically moves a centre by 0.1 eV, or by 0.3 for an early metal's d and 0.7 for a metal's p."}, "notes": ["Our DFT code projects the states on free atoms' orbitals, made orthogonal by Löwdin's method, and our own script averages over energy, so counts and shares are approximate.", "A shell's centre is the mean energy of the middle 80% of its filled states, over all its element's atoms, and its marks are the means around their 10% and 90% points. Its count includes its share of the bonds, so a formally empty shell has one too.", "In our tests against measurement (in arXiv:1505.05245 and arXiv:2007.11150), r²SCAN put the d states of Zn and Cd 1.6 to 3.2 eV too high.", "Energies are from the Fermi level, and states are counted down to −12 eV, or −17 for Sc 3d and Zn 3d. A shell may have gaps between its marks, so its centre is a mean and needn't be a level. Weight in a distant band can pull a mark far out, and the centre too.", "Densities of states are of both spins, and are converged to about 5%, except beside narrow peaks and in dips. Those at the Fermi level are averaged over about 0.1 eV, so beside a steep edge they take in its tail.", "The rest of the states lies in shells that aren't named, such as most elements' outer s, or in no orbital, as between the atoms. Most metals' empty p shells aren't projected on, so their neighbours' counts and shares take in part of that weight.", "The d shell of Sc is wide enough to take in part of the neighbours' states, so its weight in the filled states and at the Fermi level can be too high.", "These states are calculated without spin–orbit coupling, which would split Au 5d."], "structure": {"cell": {"a": 4.702, "c": 22.903}, "sites": [["Sc", "6c", 0, 0, 0.1198], ["Sc", "6c", 0, 0, 0.3709], ["Ni", "3a", 0, 0, 0], ["Au", "6c", 0, 0, 0.2449], ["Zn", "3b", 0, 0, 0.5]], "relaxed_in": "r²SCAN", "starting_structure": "a calculated one from the Alexandria database"}, "values": {"filled_shells": {"Sc 3d": {"electrons_per_atom": 2.0, "centre_eV": -2.16, "lower_mark_eV": -5.5, "upper_mark_eV": -0.3}, "Ni 3d": {"electrons_per_atom": 8.9, "centre_eV": -1.88, "lower_mark_eV": -2.2, "upper_mark_eV": -1.2}, "Au 5d": {"electrons_per_atom": 9.5, "centre_eV": -5.4, "lower_mark_eV": -5.8, "upper_mark_eV": -4.7}, "Zn 3d": {"electrons_per_atom": 9.9, "centre_eV": -7.38, "lower_mark_eV": -7.4, "upper_mark_eV": -7.3}}, "states_at_the_fermi_level_per_eV_per_atom": 0.58, "mean_states_per_eV_per_atom_in_ranges_from_the_fermi_level": {"−1.5 to 0 eV": 0.6, "−0.3 to 0 eV": 0.58, "0 to 0.3 eV": 0.66, "0 to 1.5 eV": 1.01}, "shares_at_the_fermi_level_percent": {"Sc 3d": 59, "Ni 3d": 9, "Au 5d": 4, "the rest": 28}, "states_at_the_fermi_level_per_eV_per_atom_of_its_element": {"Sc 3d": 0.69, "Ni 3d": 0.42, "Au 5d": 0.089, "Zn 3d": 0.012}}, "ground_state": {"method": "r²SCAN", "program": "our DFT code", "energy_above_hull_meV_per_atom": 32, "magnetic_order": "none"}, "notes_on_the_results": {"notes": ["Within 1.5 eV of the Fermi level the density of states, per eV and atom and averaged over about 0.1 eV, is highest (1.59) at +1.40 eV. Within 1.5 eV of the Fermi level it is lowest (0.48) at the lower end of that range."]}, "run_times": {"this_property": ["Our DFT code, r²SCAN single point with density of states (8 atoms, 9×9×9 k-mesh, 16×16×16 k-mesh for the density of states): 20 s on 16 vCPUs (AMD EPYC)."]}}